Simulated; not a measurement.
{"title": "AsH₂C(CH₃)₃(g) + CH₃* → AsHC(CH₃)₃* + CH₄(g), at a surface In atom on InAs(110)", "sort": "exchange with a surface group", "process": "epitaxy on InAs from the vapour, or its doping, pretreatment or contamination", "equation": "AsH₂C(CH₃)₃(g) + CH₃* → AsHC(CH₃)₃* + CH₄(g)", "surface": "InAs(110): unreconstructed, and the face of cleavage rather than the usual one of growth. It is clean but for the reacting site. The site is two bonded surface atoms (In and As), of which the first bears CH₃ and the second H. The step takes place at the first of those two atoms. In the equation, * marks a group on the surface.", "molecules": ["tert-butylarsine"], "series": [{"series": "exchange with a surface group, as the reaction changes (crystal: InAs; face: (110); cover of the other sites: none; other atom's group: H; at a surface In atom)", "what_changes": "the reaction", "here": "AsH₂C(CH₃)₃(g) + CH₃* → AsHC(CH₃)₃* + CH₄(g)"}, {"series": "exchange with a surface group, as the crystal changes (reaction: AsH₂C(CH₃)₃(g) + CH₃* → AsHC(CH₃)₃* + CH₄(g); face: (110); cover of the other sites: none; other atom's group: H)", "what_changes": "the crystal", "here": "InAs, at a surface In atom"}], "method": {"slab": "The slab has 5 atomic layers, and was built at the bulk's r²SCAN+rVV10 lattice constants. Its lowest layer is held, as is the underside's ending of H. The top's reconstruction and cover were chosen, and weren't tested against others. For this record DFT relaxed all but the 24 held atoms of the slab's 77 (In₃₀As₃₀CH₁₆), in a periodic cell of 12.90 by 12.17 Å at 90° (1.57 nm²) that is 27.5 Å high.", "dft": "Plane-wave PAW DFT in our DFT code, with a cutoff of 510 eV (around which the plane waves fade out), a 2×2 mesh of k-points shifted from Γ by 0.5 and 0.5 of a step, Gaussian smearing of 0.02 eV and a dipole correction. Each gas is one molecule in a box, at the same cutoff. Structures were converged on r²SCAN+rVV10's own forces, to 0.03 eV/Å unless a doubt says otherwise, by our optimiser, in which a learned potential only chooses the next point. Each energy is then a single point with a search for lower electronic states, magnetic ones included. The values in HSE06-D3(BJ), rev-vdW-DF2, RPBE and ωB97M-V are such single points on r²SCAN+rVV10's structures, and not those methods' own minima or saddles. RPBE has no dispersion term, so can put a state that dispersion binds, as it does a large adsorbed molecule, far too high.", "search": "Paths were searched with the potential PET-MAD (PET-MAD-S 1.6, learned from r²SCAN without spin), with D3(BJ) added. From 1 choice of reacting atoms it relaxed 141 poses with the bonds half made, tried to climb from 18 of them to saddles, and drove the bonds from 10 other starts, and found 11 paths, repeats included. 3 of the lowest paths were then tried in DFT. The record gives one that runs downhill from the gas if there is one, and otherwise the lowest, preferring those without side reactions. Each saddle has a negative curvature in DFT, and was followed down on both sides. A lower path, or another reaction altogether, may exist. Any barrier between the gas and the path's start wasn't searched for in DFT.", "zero_point_terms": "They are harmonic, from the vibrations of 13 atoms at and around the reacting bonds, with all the others held. Each is for r²SCAN+rVV10's own states, and needn't suit a method whose value is between others. None is given for a value whose free molecule isn't wholly among those atoms.", "warnings": "The optimiser's points go through the program's interface for dynamics, which can warn of a trajectory's energy whenever the search jumps to an unrelated structure. A real change of electronic state at a given structure shows against its single point, and is then listed as a doubt."}, "known_errors": ["This sort of step hasn't been checked against measurements. Where 17 of our saddles' energies from the gas were set against experiments, mostly for small molecules on silicon and metals, r²SCAN+rVV10 was off by 0.38 eV on average (70% of their mean size), and too low in 16. On the same structures the error was 0.30 eV (55%) in rev-vdW-DF2, 0.28 eV (51%) in RPBE.", "In 94 random steps of this kind, a second search with two to four times the tries found a path more than 0.1 eV lower, or one with no barrier, in 6, where barriers averaged 1.0 eV. Six slower ones hadn't ended, and neither search can find a mechanism that wasn't among its routes.", "On our structures, mostly of non-metals, VASP's single points repeated 133 of r²SCAN+rVV10's barriers to 0.008 eV on average (1% of their mean size), and 159 reaction energies to 0.012 eV (1%). A finer k-mesh moved such values by under 0.01 eV on average (under 1%), and by 0.17 eV at most.", "Energies are electronic ones, extrapolated to no smearing, with no zero-point, thermal or entropy terms and no spin–orbit coupling. They hold for this slab and coverage, and the slab's size wasn't varied for this case."], "reacting_bonds": {"site_and_mechanism": "the molecule's H atom bonds to the surface group's C atom, and the rest of the molecule stays on the surface", "bonds_to_form": ["H92–C74"], "bonds_to_break": ["As78–H92", "In8–C74"], "pairs_that_the_search_drew_together": ["As78–In8"]}, "outcome": "One saddle was found on the path.", "values": [{"quantity": "barrier", "definition": "The energy of the saddle less that of the adsorbed complex. The path itself starts 0.10 eV above the latter, and no barrier between those two was calculated.", "eV": {"r²SCAN+rVV10": 1.05, "HSE06-D3(BJ)": 1.14, "rev-vdW-DF2": 1.03, "RPBE": 1.12, "ωB97M-V": 1.34}, "agreement": "The slab's 4 methods with dispersion span 0.31 eV, or 30% of r²SCAN+rVV10's value.", "zero_point_term_to_add_eV": {"r²SCAN+rVV10": -0.08}}, {"quantity": "saddle's energy from the gas", "definition": "The energy of the saddle less that of the reactants apart. It's negative where the saddle lies below the gas's level.", "eV": {"r²SCAN+rVV10": 0.04, "HSE06-D3(BJ)": -0.13, "rev-vdW-DF2": 0.21, "RPBE": 1.05, "ωB97M-V": 0.25}, "agreement": "The slab's 4 methods with dispersion disagree on the sign, and span 0.38 eV. RPBE, without dispersion, has the same sign as r²SCAN+rVV10."}, {"quantity": "reverse barrier", "definition": "The energy of the saddle less that of the path's end.", "eV": {"r²SCAN+rVV10": 1.42, "HSE06-D3(BJ)": 1.45, "rev-vdW-DF2": 1.48, "RPBE": 1.62, "ωB97M-V": 1.65}, "agreement": "The slab's 4 methods with dispersion span 0.23 eV, or 16% of r²SCAN+rVV10's value.", "zero_point_term_to_add_eV": {"r²SCAN+rVV10": -0.13}}, {"quantity": "adsorption energy", "definition": "The energy of the adsorbed complex less that of the reactants apart. It's negative where the gas binds, before it reacts. Only places near the reacting sites were searched.", "eV": {"r²SCAN+rVV10": -1.01, "HSE06-D3(BJ)": -1.26, "rev-vdW-DF2": -0.81, "RPBE": -0.07, "ωB97M-V": -1.09}, "agreement": "The slab's 4 methods with dispersion agree on the sign, and span 0.45 eV, or 45% of r²SCAN+rVV10's value. RPBE, without dispersion, has the same sign as r²SCAN+rVV10."}, {"quantity": "reaction energy", "definition": "The energy of the products apart less that of the reactants apart. It's negative where the step releases energy. The surface after was relaxed from this path's end, and may not be in its lowest form.", "eV": {"r²SCAN+rVV10": -1.15, "HSE06-D3(BJ)": -1.3, "rev-vdW-DF2": -1.1, "RPBE": -0.75, "ωB97M-V": -1.12}, "agreement": "The slab's 4 methods with dispersion agree on the sign, and span 0.20 eV, or 17% of r²SCAN+rVV10's value. RPBE, without dispersion, has the same sign as r²SCAN+rVV10."}, {"quantity": "reaction energy to the lowest product found", "definition": "The same equation's energy, to the lowest product of a separate search over sites and conformers, which a learned potential proposed and DFT relaxed. No path to that product was calculated. This case's series take this value. In it In7 is bonded to As78, As6, As19 and As4; In8 is bonded to As5, As20 and As4; As78 is bonded to H93, C79 and In7.", "eV": {"r²SCAN+rVV10": -1.24, "HSE06-D3(BJ)": -1.41, "rev-vdW-DF2": -1.21, "RPBE": -0.84, "ωB97M-V": -1.22}, "agreement": "The slab's 4 methods with dispersion agree on the sign, and span 0.20 eV, or 16% of r²SCAN+rVV10's value. RPBE, without dispersion, has the same sign as r²SCAN+rVV10."}, {"quantity": "reaction energy before anything leaves", "definition": "The energy of the path's end less that of the reactants apart.", "eV": {"r²SCAN+rVV10": -1.38, "HSE06-D3(BJ)": -1.57, "rev-vdW-DF2": -1.27, "RPBE": -0.57, "ωB97M-V": -1.4}, "agreement": "The slab's 4 methods with dispersion agree on the sign, and span 0.30 eV, or 22% of r²SCAN+rVV10's value. RPBE, without dispersion, has the same sign as r²SCAN+rVV10."}, {"quantity": "desorption energy of what leaves", "definition": "The energy of the products apart less that of the path's end. It includes the surface's relaxation afterwards, and no barrier to it was searched for.", "eV": {"r²SCAN+rVV10": 0.23, "HSE06-D3(BJ)": 0.27, "rev-vdW-DF2": 0.16, "RPBE": -0.18, "ωB97M-V": 0.28}, "agreement": "The slab's 4 methods with dispersion agree on the sign, and span 0.12 eV, or 52% of r²SCAN+rVV10's value. RPBE, without dispersion, has the opposite sign to r²SCAN+rVV10.", "zero_point_term_to_add_eV": {"r²SCAN+rVV10": -0.03}}], "rate_constants": {"about": "log₁₀ of rates in s⁻¹ over one saddle at one site, by harmonic transition-state theory. Each takes its method's energies, and r²SCAN+rVV10's quantum vibrations of the atoms that the zero-point terms cover, with those under 50 cm⁻¹ raised to that. The spread is that of the methods with dispersion. It isn't the whole error, since tunnelling, other paths, anharmonic motion and the other atoms' entropy are left out. None is given where a barrier is too low for the theory, or from a molecule that the method binds by under 3kT. They haven't been checked against measurements, and aren't rates of growth or etching.", "tables": [{"of": "From the adsorbed complex over the saddle. The molecule can desorb instead, so this doesn't rank gases by how readily they react.", "rates": [{"celsius": 400, "log10_per_second": {"r²SCAN+rVV10": 4.9, "HSE06-D3(BJ)": 4.3, "rev-vdW-DF2": 5.1, "RPBE": null, "ωB97M-V": 2.7}, "spread_in_decades": 2.4}, {"celsius": 550, "log10_per_second": {"r²SCAN+rVV10": 6.2, "HSE06-D3(BJ)": 5.7, "rev-vdW-DF2": 6.4, "RPBE": null, "ωB97M-V": 4.5}, "spread_in_decades": 1.9}, {"celsius": 700, "log10_per_second": {"r²SCAN+rVV10": 7.2, "HSE06-D3(BJ)": 6.7, "rev-vdW-DF2": 7.3, "RPBE": null, "ωB97M-V": 5.7}, "spread_in_decades": 1.6}]}, {"of": "Backwards from the path's end over the saddle. The molecule can desorb instead, so this doesn't rank gases by how readily they react.", "rates": [{"celsius": 400, "log10_per_second": {"r²SCAN+rVV10": 1.2, "HSE06-D3(BJ)": 1.0, "rev-vdW-DF2": null, "RPBE": null, "ωB97M-V": -0.5}}, {"celsius": 550, "log10_per_second": {"r²SCAN+rVV10": null, "HSE06-D3(BJ)": 2.8, "rev-vdW-DF2": null, "RPBE": null, "ωB97M-V": 1.6}}]}]}, "states": {"about": "All of these are r²SCAN+rVV10's, unless a key names another method. An atom's number is its place in the cell, and a bonded neighbour is any atom within about 1.3 times the sum of the covalent radii, which at a saddle can be a mere contact. Energies count from the surface before the step, with any arriving gas far away. An imaginary wavenumber is from DFT's curvature along a direction that the optimiser's model gave, so its size is a lower limit. Stiff vibrations are the harmonic ones above 1300 cm⁻¹, of the atoms around the reacting bonds alone. A slab's gap and edges are those of the whole thin slab at its k-points, surface states and underside included, so they aren't the material's own. Those points omit Γ, so they can overstate even the slab's gap, and serve only to compare states. Where a molecule has no bound empty level, its LUMO is a state of its box. The dipole is the whole cell's, and is positive where its positive end is on top.", "in_order": [{"state": "the surface before the step", "is": "a minimum", "lengths_Å": {"In8–C74": 2.17}, "stiff_vibrations_per_cm": [1444, 1446, 2176, 3030, 3127, 3131], "bonded_neighbours_Å": {"In8": "C74 2.17, As5 2.63, As20 2.66, As4 2.78", "C74": "H75 1.09, H76 1.09, H77 1.09, In8 2.17"}, "bader_charges_e": {"In8": 0.96, "C74": -0.37}, "gap_eV": {"r²SCAN+rVV10": 1.83, "HSE06-D3(BJ)": 2.18}, "band_edges_from_the_vacuum_eV": {"r²SCAN+rVV10": {"highest_filled": -5.29, "lowest_empty": -3.45}, "HSE06-D3(BJ)": {"highest_filled": -5.45, "lowest_empty": -3.27}}, "dipole_e_Å": 0.18}, {"state": "the arriving gas", "is": "a molecule of AsC₄H₁₁", "lengths_Å": {"As78–H92": 1.52}, "stiff_vibrations_per_cm": [2159, 2173], "bonded_neighbours_Å": {"As78": "H93 1.52, H92 1.52, C79 2.01", "H92": "As78 1.52"}, "bader_charges_e": {"As78": 0.73, "H92": -0.27}, "homo_lumo_gap_eV": {"r²SCAN+rVV10": 5.76, "HSE06-D3(BJ)": 5.99}}, {"state": "the adsorbed complex", "is": "a minimum off the path, the lowest that was found with the gas whole, which may lie at another site", "energy_eV": -1.01, "lengths_Å": {"As78–H92": 1.5, "As78–In7": 2.8, "H92–As12": 2.94}, "stiff_vibrations_per_cm": [1442, 1448, 2167, 2217, 2243, 3020, 3116, 3120], "bonded_neighbours_Å": {"In7": "As6 2.60, As19 2.61, As4 2.65, As78 2.80", "As12": "In1 2.61, In3 2.61, In24 2.67", "As78": "H92 1.50, H93 1.51, C79 1.99, In7 2.80", "H92": "As78 1.50"}, "bader_charges_e": {"In7": 0.8, "As12": -0.74, "As78": 0.69, "H92": -0.2, "sum over the atoms from the gas": 0.15}, "gap_eV": {"r²SCAN+rVV10": 1.84, "HSE06-D3(BJ)": 2.19}, "dipole_e_Å": 0.78, "other_bonds_since_the_reactants": "In7–As78 formed"}, {"state": "the path's start", "is": "a minimum", "energy_eV": -0.91, "lengths_Å": {"H92–C74": 2.87, "As78–H92": 1.51, "In8–C74": 2.18, "As78–In8": 4.85}, "other_bonds_since_the_reactants": "In7–As78 formed"}, {"state": "the saddle", "is": "a saddle", "energy_eV": 0.04, "lengths_Å": {"H92–C74": 1.49, "As78–H92": 1.79, "In8–C74": 2.37, "As78–In8": 3.94}, "angles_deg": {"As78–H92–C74": 161, "In8–C74–H92": 78}, "imaginary_wavenumber_per_cm": 1141, "stiff_vibrations_per_cm": [1301, 1432, 1470, 2176, 2185, 2921, 3038, 3118], "bonded_neighbours_Å": {"In8": "C74 2.37, As5 2.63, As20 2.63, As4 2.67", "C74": "H76 1.09, H75 1.09, H77 1.11, In8 2.37", "As78": "H93 1.51, H92 1.79, C79 2.02, In7 2.68", "H92": "As78 1.79"}, "bader_charges_e": {"In8": 0.94, "C74": -0.42, "As78": 0.31, "H92": 0.14}, "gap_eV": {"r²SCAN+rVV10": 1.86, "HSE06-D3(BJ)": 2.21}, "dipole_e_Å": 0.62, "other_bonds_since_the_reactants": "In7–As78 formed"}, {"state": "the path's end", "is": "a minimum", "energy_eV": -1.38, "lengths_Å": {"H92–C74": 1.09, "As78–H92": 3.43, "In8–C74": 3.11, "As78–In8": 4.98}, "bonded_neighbours_Å": {"In8": "As5 2.57, As20 2.59, As4 2.63", "C74": "H75 1.09, H77 1.09, H76 1.09, H92 1.09", "As78": "H93 1.53, C79 2.03, In7 2.63", "H92": "C74 1.09"}, "bader_charges_e": {"In8": 0.81, "C74": -0.04, "As78": 0.26, "H92": -0.01}, "gap_eV": {"r²SCAN+rVV10": 1.84, "HSE06-D3(BJ)": 2.19}, "dipole_e_Å": 0.31, "other_bonds_since_the_reactants": "In7–As78 formed"}, {"state": "the surface after the step", "is": "a minimum", "lengths_Å": {"As78–In8": 4.83}, "stiff_vibrations_per_cm": [2116, 2181], "bonded_neighbours_Å": {"In8": "As5 2.56, As20 2.58, As4 2.62", "As78": "H93 1.53, C79 2.03, In7 2.63"}, "bader_charges_e": {"In8": 0.76, "As78": 0.26}, "gap_eV": {"r²SCAN+rVV10": 1.83, "HSE06-D3(BJ)": 2.18}, "band_edges_from_the_vacuum_eV": {"r²SCAN+rVV10": {"highest_filled": -5.21, "lowest_empty": -3.38}, "HSE06-D3(BJ)": {"highest_filled": -5.39, "lowest_empty": -3.22}}, "dipole_e_Å": 0.23, "other_bonds_since_the_reactants": "In7–As78 formed"}, {"state": "the leaving gas", "is": "a molecule of CH₄", "lengths_Å": {"H92–C74": 1.09}, "bonded_neighbours_Å": {"C74": "H77 1.09, H75 1.09, H76 1.09, H92 1.09", "H92": "C74 1.09"}, "bader_charges_e": {"C74": 0.02, "H92": 0.0}, "homo_lumo_gap_eV": {"r²SCAN+rVV10": 9.74, "HSE06-D3(BJ)": 10.18}}]}, "structures": {"about": "Positions in Å of the reacting groups and the atoms that hold them, with the vacuum along +z. The slab is periodic in its plane, so two bonded atoms may be printed a cell apart. The minima and saddles are r²SCAN+rVV10's.", "the path's start": "As4 2.23 4.62 15.84; As5 6.47 4.20 16.31; In7 -0.17 5.78 15.72; In8 4.57 6.01 16.16; As20 4.32 7.44 13.92; C74 4.41 7.25 17.94; H75 3.73 8.09 17.76; H76 4.06 6.65 18.78; H77 5.40 7.65 18.18; As78 0.29 6.85 18.28; C79 -0.89 7.76 19.62; C80 -2.33 7.51 19.20; H81 -3.01 7.98 19.92; H82 -2.54 7.94 18.22; H83 -2.56 6.44 19.17; C84 -0.61 7.17 21.00; H85 -1.23 7.69 21.74; H86 -0.86 6.11 21.05; H87 0.44 7.29 21.29; C88 -0.55 9.24 19.59; H89 -1.24 9.78 20.26; H90 0.47 9.43 19.93; H91 -0.67 9.67 18.59; H92 1.62 7.49 18.57; H93 0.56 5.56 19.01", "the saddle": "As4 2.13 4.52 15.74; As5 6.42 4.25 16.34; In7 -0.19 5.90 15.93; In8 4.40 5.89 15.97; As20 4.30 7.50 13.88; C74 4.39 7.31 17.86; H75 4.04 8.35 17.93; H76 4.44 6.85 18.84; H77 5.44 7.43 17.52; As78 1.18 6.85 18.02; C79 0.38 7.82 19.60; C80 -1.06 7.35 19.74; H81 -1.51 7.82 20.62; H82 -1.66 7.64 18.87; H83 -1.13 6.27 19.86; C84 1.20 7.44 20.83; H85 0.81 7.97 21.70; H86 1.15 6.37 21.03; H87 2.25 7.72 20.71; C88 0.44 9.32 19.36; H89 -0.01 9.84 20.21; H90 1.46 9.68 19.24; H91 -0.12 9.61 18.47; H92 2.94 7.00 17.68; H93 1.23 5.49 18.69", "the path's end": "As4 2.09 4.59 15.83; As5 6.48 4.20 16.30; In7 -0.25 6.03 16.20; In8 4.48 5.64 15.56; As20 4.30 7.55 13.83; C74 4.56 7.40 18.13; H75 4.47 8.08 18.97; H76 4.33 6.39 18.47; H77 5.58 7.45 17.74; As78 0.67 6.99 18.47; C79 -0.92 7.61 19.56; C80 -2.26 7.24 18.95; H81 -3.08 7.61 19.59; H82 -2.39 7.70 17.96; H83 -2.37 6.16 18.84; C84 -0.78 6.98 20.94; H85 -1.55 7.40 21.61; H86 -0.92 5.90 20.90; H87 0.19 7.19 21.39; C88 -0.78 9.13 19.66; H89 -1.61 9.54 20.25; H90 0.16 9.41 20.15; H91 -0.81 9.60 18.68; H92 3.84 7.72 17.37; H93 0.60 5.54 18.94"}, "notes_on_the_results": {"doubts": ["In its lowest product the fragment is on a neighbouring In atom, and the group's own site is bare, so the reaction energy includes any difference between those sites."]}, "run_times": ["relaxations with the learned potential PET-MAD and D3(BJ) (77 atoms): 30 s on 8 vCPUs (AMD EPYC).", "search for the step's paths with the learned potential PET-MAD and D3(BJ), 2 runs (93 atoms): 1,410 to 1,944 s each on 16 vCPUs (AMD EPYC, Intel Xeon).", "r²SCAN+rVV10 relaxation in our DFT code, with the learned potential PET-MAD choosing the steps, 11 runs (77 to 93 atoms): 80 to 641 s each on 16 vCPUs (AMD EPYC, Intel Xeon).", "r²SCAN+rVV10 single point in our DFT code, with a search for lower electronic states, 14 runs (77 to 93 atoms): 132 to 485 s each on 16 vCPUs (AMD EPYC, AMD EPYC 9755, Intel Xeon, Intel Xeon 6975P-C).", "r²SCAN+rVV10 relaxation of a molecule in our DFT code, with the learned potential PET-MAD choosing the steps, 2 runs (5 to 16 atoms): 36 s each on 8 vCPUs (AMD EPYC, Intel Xeon).", "r²SCAN+rVV10 single point of a molecule in our DFT code, with a search for lower electronic states, 2 runs (5 to 16 atoms): 24 to 36 s each on 8 vCPUs (AMD EPYC, Intel Xeon).", "r²SCAN+rVV10 search for saddles and their ends in our DFT code, with the learned potential PET-MAD choosing the steps (93 atoms): 1,176 s on 16 vCPUs (AMD EPYC).", "search for the lowest product with the learned potential PET-MAD and D3(BJ), 2 runs (93 atoms): 221 to 229 s each on 16 vCPUs (AMD EPYC, Intel Xeon).", "rev-vdW-DF2 single point in our DFT code, with a search for lower electronic states, 3 runs (77 to 88 atoms): 93 to 141 s each on 16 vCPUs (AMD EPYC, Intel Xeon).", "RPBE single point in our DFT code, with a search for lower electronic states, 3 runs (77 to 88 atoms): 82 to 150 s each on 16 vCPUs (AMD EPYC, Intel Xeon).", "HSE06-D3(BJ) single point in our DFT code, with a search for lower electronic states, 2 runs (77 to 88 atoms): 27 to 30 s each on one H100.", "ωB97M-V single point in our DFT code, with a search for lower electronic states, 3 runs (77 to 88 atoms): 82 to 91 s each on one H100.", "rev-vdW-DF2 single point of a molecule in our DFT code, with a search for lower electronic states, 2 runs (5 to 16 atoms): 10 to 18 s each on 8 vCPUs (AMD EPYC).", "RPBE single point of a molecule in our DFT code, with a search for lower electronic states, 2 runs (5 to 16 atoms): 6 to 15 s each on 8 vCPUs (AMD EPYC).", "HSE06-D3(BJ) single point of a molecule in our DFT code, with a search for lower electronic states, 2 runs (5 to 16 atoms): 11 to 27 s each on 8 vCPUs (AMD EPYC).", "ωB97M-V single point of a molecule in our DFT code, with a search for lower electronic states, 2 runs (5 to 16 atoms): 47 to 60 s each on 8 vCPUs (AMD EPYC, Intel Xeon).", "rev-vdW-DF2 single points on 4 structures in our DFT code, with a search for lower electronic states (93 atoms): 603 s on 16 vCPUs (Intel Xeon 6975P-C).", "RPBE single points on 4 structures in our DFT code, with a search for lower electronic states (93 atoms): 650 s on 16 vCPUs (AMD EPYC 9755).", "HSE06-D3(BJ) single points on 4 structures in our DFT code, with a search for lower electronic states (93 atoms): 126 s on one H100.", "ωB97M-V single points on 4 structures in our DFT code, with a search for lower electronic states (93 atoms): 356 s on one H100.", "r²SCAN+rVV10 force constants by finite differences in our DFT code, 5 runs (77 to 93 atoms): 1,343 to 4,657 s each on 16 vCPUs (AMD EPYC, AMD EPYC 9755, Intel Xeon, Intel Xeon 6975P-C).", "r²SCAN+rVV10 force constants by finite differences in our DFT code, 2 runs (5 to 16 atoms): 53 to 74 s each on 8 vCPUs (AMD EPYC).", "HSE06-D3(BJ) single point in our DFT code, with a search for lower electronic states (88 atoms): 880 s on 16 vCPUs (AMD EPYC).", "a run of our DFT code that needed more memory (88 atoms): 1,464 s on 16 vCPUs (AMD EPYC)."]}